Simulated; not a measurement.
{"formula": "HfNb3S6", "space_group": "P6_322", "property": "relaxed structure and formation energy", "method": {"name": "r²SCAN", "program": "dft", "known_error": "On compounds other than oxides and halides in our tests, it missed measured formation enthalpies by 0.06 eV per atom and volumes by 1.6% on average. Its competing phases and elements may have used any of our builds. Put on one zero, their energies agreed within 0.13 meV per atom in nine of ten, but about one magnetic run in fifty ended in another state."}, "notes": ["A learned potential took the relaxation's first steps, and DFT finished it. No distortion of lower symmetry was looked for, except any that an order of spins or orbitals brings, so the crystal may be unstable against one.", "The values with spin–orbit coupling rest on a further run, with no atom moved and the spins started along c. All the others leave it out.", "The hull is built from a list of measured and predicted phases of these elements, in the same method. Most of those were relaxed by a learned potential and then loosely by DFT, which in a few left the potential's cell as it was.", "In our tests the cohesive energies of 22 transition metals missed by 0.4 eV per atom on average, and a compound carries its elements' errors in proportion.", "The states at the Fermi level are averaged over about 0.1 eV.", "A label such as Nb1 counts that element's sites, in the structure's order.", "The formation energy is relative to hcp Hf, bcc Nb and orthorhombic S₈.", "Our list of phases has no other structure of this formula, so none was compared.", "r²SCAN can give a metal moments that are too large, or that the real one lacks, and can choose the wrong order."], "structure": {"cell": {"a": 5.801, "c": 12.9}, "sites": [["Hf", "2c", "1/3", "2/3", 0.25], ["Nb", "2a", 0, 0, 0], ["Nb", "4f", "1/3", "2/3", 0.5017], ["S", "12i", 0.0003, 0.3324, 0.877]], "relaxed_in": "r²SCAN", "before_relaxation": {"source": "a guess, made by putting other elements into another crystal's structure, and relaxing or resizing it with learned potentials", "space_group": "P6_322", "cell": {"a": 5.844, "c": 12.746}, "sites": [["Hf", "2c", "1/3", "2/3", 0.25], ["Nb", "2a", 0, 0, 0], ["Nb", "4f", "1/3", "2/3", 0.5004], ["S", "12i", 0.0033, 0.3325, 0.8757]]}}, "values": {"formation_energy_eV_per_atom": -1.434, "energy_above_hull_meV_per_atom": 23, "cohesive_energy_eV_per_atom": 5.77, "band_gap_eV": 0.0, "states_at_fermi_level_per_eV_per_atom": 0.37, "unenhanced_sommerfeld_coefficient_mJ_per_K2_per_mol_of_atoms": 0.86, "density_g_per_cm3": 5.74, "volume_Å3_per_atom": 18.8, "magnetic_order": "ferromagnetic", "kind_of_order_is_decided_in_this_method": true, "net_moment_μB_per_formula_unit": 0.91, "formation_energy_with_spin_orbit_eV_per_atom": -1.433, "band_gap_with_spin_orbit_eV": 0.0, "states_at_fermi_level_with_spin_orbit_per_eV_per_atom": 0.38, "dimensions_of_bonding": 3, "is_polar": false, "nearest_neighbours_Å": {"Nb–S": 2.49, "Hf–S": 2.54}, "neighbours": {"Hf": "6 S at 2.54 Å [HfS₆ octahedron, angles 83 to 97°]", "Nb1": "6 S at 2.50 Å and 6 Nb at 3.35 Å [NbS₆ trigonal prism]", "Nb2": "6 S (3 at 2.49 and 3 at 2.52 Å), 1 Hf at 3.25 Å and 6 Nb at 3.35 Å [NbS₆ trigonal prism]", "S": "3 Nb (1 at 2.49, 1 at 2.50 and 1 at 2.52 Å) and 1 Hf at 2.54 Å"}, "lowest_mixture_of_other_formulas": [{"formula": "HfNb4S8", "space_group": "P6_3/mmc", "share_of_atoms": 0.487, "formation_energy_eV_per_atom": -1.46, "structure_is_by_analogy": true}, {"formula": "Nb3S4", "space_group": "P6_3/m", "share_of_atoms": 0.35, "formation_energy_eV_per_atom": -1.303, "structure_is_from": "the Materials Project"}, {"formula": "Hf5S8", "space_group": "R-3m", "share_of_atoms": 0.163, "formation_energy_eV_per_atom": -1.776, "structure_is_by_analogy": true}], "energy_above_that_mixture_meV_per_atom": 23}, "notes_on_the_results": {"notes": ["Through its 6 S, Hf shares faces with 2 Nb, and corners with 12 Nb. Through its 6 S, Nb1 shares edges with 6 Nb, and corners with 6 Hf. Through its 6 S, Nb2 shares a face with 1 Hf, edges with 6 Nb, and corners with 3 Hf.", "The relaxed crystal is itself among the listed phases, one built by analogy with a form of TiNb₃S₆."]}, "run_times": {"relaxation_and_ground_state": ["The learned potential PET-MAD, first guess at the structure, which DFT may not use (20 atoms): 16 s on 4 vCPUs (AMD EPYC).", "r²SCAN single point, 6 runs (20 atoms): from 18 s (108 k-points, light settings) to 43 s (50 k-points, spin-polarised, light settings) on 4 vCPUs (AMD EPYC), summing to 2.9 min.", "r²SCAN single point, 14 runs (spin-polarised): from 14 s (20 atoms, 144 k-points, light settings) to 2.5 min (40 atoms, 120 k-points) on 16 vCPUs (AMD EPYC), summing to 13 min.", "r²SCAN relaxation, 6 runs (spin-polarised): from 30 s (20 atoms, 147 k-points, 6 steps) to 83 s (40 atoms, 162 k-points, 2 steps) on 16 vCPUs (AMD EPYC), summing to 6.8 min.", "r²SCAN single point with band energies, 3 runs (20 atoms, 240 k-points, spin-polarised): from 64 s (bands at 19 k-points) to 1.8 min (bands at 134 k-points) on 16 vCPUs (AMD EPYC), summing to 4.0 min.", "r²SCAN single point with density of states (20 atoms, 75 k-points, 600-point k-mesh for the density of states, spin-polarised): 61 s on 16 vCPUs (AMD EPYC).", "r²SCAN+SOC single point with density of states (20 atoms, 75 k-points, 600-point k-mesh for the density of states): 3.3 min on 16 vCPUs (AMD EPYC).", "Together these used 7.7 vCPU-hours."]}}